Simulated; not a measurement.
{"formula": "GeTe2F12", "space_group": "Pnnm", "property": "large polarons", "method": {"name": "r²SCAN, by Fröhlich's model and Feynman's solution of it, from the band masses, the Born charges and the vibrations at Γ", "program": "dft", "known_error": "In our tests on six simple semiconductors and halides, the electrons' coupling lay within 20% of the value that follows from measurements in five (listed by Devreese, arXiv:cond-mat/0004497) and was half of it in CuCl (whose measured phonon we took from memory), and holes, edges of d or f bands and compounds of Pb, Bi or Po weren't tested."}, "notes": ["Spin–orbit coupling is left out. Where an edge is made of the levels of Te, other than s levels, it can change that carrier's mass severalfold, and the other values change with the mass.", "Masses are in electron masses, at the polar phonons' energy from each band edge, and α is the Fröhlich coupling. The model leaves out short-range forces, which can trap a carrier whatever its α.", "Here k is in the reciprocal vectors of the cell that is given.", "The remaining notes are on the crystal's structure and ground state.", "The gap of a halide in r²SCAN is typically 25 to 35% too narrow, by our tests."], "caution": "Some of these results are doubtful; see the notes after them.", "values": {"electron_frohlich_coupling": 6.28, "electron_polaron_binding_meV": null, "electron_polaron_mass_m_e": null, "hole_frohlich_coupling": 10.8, "hole_polaron_binding_meV": null, "hole_polaron_mass_m_e": null, "mean_longitudinal_polar_phonon_meV": 39}, "structure": {"cell": {"a": 7.09, "b": 10.832, "c": 6.369}, "sites": [["Ge", "2a", 0, 0, 0], ["Te", "4g", 0.3848, 0.2944, 0], ["F", "4g", 0.1621, 0.1274, 0], ["F", "4g", 0.3828, 0.6254, 0], ["F", "8h", 0.0176, 0.69, 0.2946], ["F", "8h", 0.1395, 0.924, 0.1989]], "relaxed_in": "r²SCAN", "starting_structure": "a guess, made by putting other elements into another crystal's structure, and relaxing or resizing it with learned potentials"}, "ground_state": {"method": "r²SCAN", "program": "dft", "energy_above_hull_meV_per_atom": 0, "magnetic_order": "none"}, "notes_on_the_results": {"notes": ["ε∞ is 2.18 and ε₀ is 6.88, and 1/ε∞ − 1/ε₀, as a mean over directions, is 0.311. The longitudinal polar modes that screen most lie between 19 and 85 meV. One mean stands for them only roughly.", "Electrons, at a point near k = (0, 0, 0.3): the conductivity mass is 1.0, and α uses ⟨√m⟩² = 1.0. Summed over the polar modes, α is 6.28, and with a mean phonon of 39 meV the length √(ħ/2mω) is 9.6 Å. The polaron is bound by 277 meV, and its mass is 9.2. The polaron's binding and mass count as no value, since so strongly coupled a carrier may well trap itself and hop, which a large polaron's model doesn't describe.", "Holes, at a point near k = (0, 0, 0.14): the conductivity mass is 2.8, and α uses ⟨√m⟩² = 3.2. Summed over the polar modes, α is 10.85, and with a mean phonon of 39 meV the length √(ħ/2mω) is 5.6 Å. The polaron is bound by 601 meV, and its mass is 840. With the band's anisotropy, the coupling is taken to add to the polaron's mass as α = 12.19 would in a round band. By direction and band, the masses run from about 1.6 to 5.8 or more, so one mass stands for them only roughly. The polaron's binding and mass count as no value, since so strongly coupled a carrier may well trap itself and hop, which a large polaron's model doesn't describe."]}, "run_times": {"this_property": ["r²SCAN DFPT Γ-point phonons, permittivity and Born charges with their ground state (30 atoms, 24 k-points, further k-points of its own for the field's response): 70 s on 16 vCPUs (AMD EPYC).", "r²SCAN single point with band energies, 5 runs (30 atoms, 24 k-points): from 8 s (bands at 20 k-points) to 27 s (bands at 105 k-points) on 16 vCPUs (AMD EPYC), summing to 76 s.", "Together these used 39 vCPU-minutes."]}}